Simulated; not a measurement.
{"formula": "MgZr2Cu2", "space_group": "P4/mbm", "property": "Bader charges", "method": {"name": "r²SCAN, with Bader's analysis of the density", "program": "our DFT code", "known_error": "In our tests on over 100 crystals, our DFT code's and VASP's mean charges of an element differed by 0.01 e in the median, and by about 0.3 e at most, in perchlorates, where our DFT code's match a calculation with all the electrons."}, "notes": ["A Bader charge is not an oxidation state: in a salt it's usually smaller, and in an alloy it also counts how the atoms share the space.", "Our own script averages the atoms' charges, and gives any maximum of the density on a bond between two like atoms of a non-metal or metalloid to those atoms.", "Electrons between the atoms, as in an electride, count as an atom's unless the density has a maximum there."], "caution": "The crystal's structure or ground state is in some doubt; see the notes after the results.", "values": {"mean_charges_e": {"Mg": 1.39, "Zr": 1.18, "Cu": -1.87}, "mean_basin_volumes_Å3": {"Mg": 7.5, "Zr": 17.7, "Cu": 23.6}}, "structure": {"cell": {"a": 7.35, "c": 3.343}, "sites": [["Mg", "2a", 0, 0, 0], ["Zr", "4h", 0.1709, 0.6709, 0.5], ["Cu", "4g", 0.3766, 0.8766, 0]], "relaxed_in": "r²SCAN", "starting_structure": "a calculated one from the Alexandria database"}, "ground_state": {"method": "r²SCAN", "program": "our DFT code", "energy_above_hull_meV_per_atom": 16, "magnetic_order": "antiferromagnetic", "kind_of_order_is_decided_in_this_method": false}, "notes_on_the_results": {"notes": ["The remaining notes are on the crystal's structure and ground state.", "The crystal lies 16 meV per atom above another structure of this formula, one built by analogy with a form of Zr₂Cu₂In, in space group P4_2/mnm.", "The magnetic order is undecided, since the lowest states are too close to rank with confidence. DFT often gives a metal weak moments that the real one lacks, so this one's may not be real.", "In its magnetic order, a distortion strains the crystal by up to 0.2%, which is averaged out in the structure that is given."]}, "run_times": {"this_property": ["Our DFT code, r²SCAN single point with Bader charges (10 atoms, 500 k-points, spin-polarised): 96 s on 16 vCPUs (Intel Xeon)."]}}